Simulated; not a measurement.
{"material": "amorphous B₂Sr₂O₅ on InAs", "family": "amorphous insulators on silicon, germanium and other cubic channels", "design": {"channel": "InAs", "host": "B", "guest": "Sr", "share": 0.5, "nitrogen": 0}, "what": "one periodic stack of amorphous B₂Sr₂O₅ and InAs(001), with two interfaces", "formula": "In48Sr38As40B38O107", "method": "A stack is periodic, with two abrupt interfaces on InAs(001), and has no native oxide, interlayer, hydrogen or fixed charge. Both of the channel's faces end in In. The insulator has just enough extra anions to take the electrons of the faces' cut bonds. The insulator was melted and quenched between the faces by the learned potential PET-MAD, with every mass set to 25 u, under restraints that keep the channel whole, its back bonds free of anions, the anions apart and the film unpolarised. Then r²SCAN relaxed it for up to about eight steps at one k-point, with the channel's inner planes held, and lined up the two sides by the potentials at their atoms. The insulator's edges are medians over 6 cells of the glass alone, which PET-MAD quenched and r²SCAN relaxed. They are from PBE0 with 1/ε∞ of exact exchange, in one snapshot of PET-MAD's zero-point and 300 K vibrations. The channel's edges are HSE06's at r²SCAN's lattice, with the valence edge raised as spin–orbit coupling raises r²SCAN's. The code is our DFT code, but for the channel's lattice and spin–orbit shift and the glass's ε∞, which are VASP's.", "check_against_measurements": {"summary": "This method failed its check, against internal photoemission from one group on 12 channels and photoemission from seven groups on silicon. Between channels, a change in the insulator's conduction edge over the channel's valence edge was 0.68 eV off (root mean square), where 0.5 was allowed and predicting no change gives 0.70. A change of insulator was 0.69 eV off for electrons, against 0.64, and 0.87 for holes, against 0.92. Without silica, both were about twice as far off as predicting no change. Against internal photoemission, the conduction edges of insulators other than silica lay 0.5 eV too low on silicon, on average, and 0.5 eV too high on germanium. Barriers for holes were 0.7 eV too high on average, and Al₂O₃'s and HfO₂'s on silicon 0.9 to 2.3 eV too high. Nine of the alloy channels weren't compared, SiGe among them. The channel's gap, which the barrier for electrons subtracts, is unchecked, as are the density, the permittivity and the bonds.", "properties": {}}, "caveats": ["The potential feels no long-range field, and it sets where the ions near the interface end up, and so the interface's dipole. Melting eight pairs again in r²SCAN moved their mean barriers by up to 0.7 eV, and the standard errors leave that out.", "A stack has a gap if r²SCAN gives it over 0.3 eV at its one k-point. The others are averaged in, and the mean is unsound if they are the majority.", "By our own rule, a cell is partly crystallised if its cations' strongest Bragg peak is over half a perfect crystal's. Glassy ones have 0.15 to 0.4 of it, and some lie between.", "The hybrid's gaps of these glasses can miss those of real films by about 2 eV either way. Silica's is 9.9 eV against a measured 8.9 (Afanas'ev and Stesmans, 2000)."], "this_stack": {"electron_barrier_ev": 4.399, "hole_barrier_ev": 2.096, "r2scan_gap_at_one_k_point_ev": 1.191}, "mean_of_all_stacks": {"electron_barrier_ev": 3.732, "hole_barrier_ev": 2.763, "percent_with_a_gap": 100.0}, "partly_crystallised": false, "strongest_bragg_peak_of_the_cations": 0.155, "mean_atom_of_the_channel_faces": {"bonds_to_insulator_anions": 2.312, "bonds_to_insulator_cations": 0.062, "bonds_along_the_face": 0.0, "share_with_under_four_bonds": 0.0}, "largest_force_left_ev_angstrom": 0.535, "quench_ps": 14.1, "structure_from_learned_potential": {"lattice_angstrom": [[12.219, 0.0, 0.0], [0.0, 12.219, 0.0], [0.0, 0.0, 34.995]], "sites_fractional": [["In", 0.0054, 0.9942, 0.4343], ["In", 0.1983, 0.2201, 0.4377], ["In", 0.0056, 0.5262, 0.4394], ["In", 0.2462, 0.7407, 0.438], ["In", 0.5128, 0.0353, 0.436], ["In", 0.7378, 0.2472, 0.4432], ["In", 0.5332, 0.5258, 0.4357], ["In", 0.7405, 0.7511, 0.4312], ["As", 0.1128, 0.3792, 0.3956], ["As", 0.3644, 0.1362, 0.3954], ["As", 0.133, 0.8714, 0.3923], ["As", 0.3811, 0.6256, 0.394], ["As", 0.6298, 0.3754, 0.3951], ["As", 0.8732, 0.1297, 0.3973], ["As", 0.6159, 0.8857, 0.3917], ["As", 0.8756, 0.6305, 0.3918], ["In", 0.9967, 0.2503, 0.35], ["In", 0.2538, 0.0021, 0.3495], ["In", 0.0034, 0.7525, 0.3485], ["In", 0.2498, 0.4983, 0.3508], ["In", 0.4984, 0.2527, 0.3503], ["In", 0.7522, 0.0036, 0.35], ["In", 0.4995, 0.7521, 0.3485], ["In", 0.7517, 0.5005, 0.3492], ["As", 0.125, 0.125, 0.3055], ["As", 0.375, 0.375, 0.3055], ["As", 0.125, 0.625, 0.3055], ["As", 0.375, 0.875, 0.3055], ["As", 0.625, 0.125, 0.3055], ["As", 0.875, 0.375, 0.3055], ["As", 0.625, 0.625, 0.3055], ["As", 0.875, 0.875, 0.3055], ["In", 0.0, 0.0, 0.2619], ["In", 0.25, 0.25, 0.2619], ["In", 0.0, 0.5, 0.2619], ["In", 0.25, 0.75, 0.2619], ["In", 0.5, 0.0, 0.2619], ["In", 0.75, 0.25, 0.2619], ["In", 0.5, 0.5, 0.2619], ["In", 0.75, 0.75, 0.2619], ["As", 0.125, 0.375, 0.2182], ["As", 0.375, 0.125, 0.2182], ["As", 0.125, 0.875, 0.2182], ["As", 0.375, 0.625, 0.2182], ["As", 0.625, 0.375, 0.2182], ["As", 0.875, 0.125, 0.2182], ["As", 0.625, 0.875, 0.2182], ["As", 0.875, 0.625, 0.2182], ["In", 0.0, 0.25, 0.1746], ["In", 0.25, 0.0, 0.1746], ["In", 0.0, 0.75, 0.1746], ["In", 0.25, 0.5, 0.1746], ["In", 0.5, 0.25, 0.1746], ["In", 0.75, 0.0, 0.1746], ["In", 0.5, 0.75, 0.1746], ["In", 0.75, 0.5, 0.1746], ["As", 0.125, 0.125, 0.1309], ["As", 0.375, 0.375, 0.1309], ["As", 0.125, 0.625, 0.1309], ["As", 0.375, 0.875, 0.1309], ["As", 0.625, 0.125, 0.1309], ["As", 0.875, 0.375, 0.1309], ["As", 0.625, 0.625, 0.1309], ["As", 0.875, 0.875, 0.1309], ["In", 0.9976, 0.0035, 0.0888], ["In", 0.2535, 0.2452, 0.0867], ["In", 0.0044, 0.4934, 0.0862], ["In", 0.2469, 0.7547, 0.0893], ["In", 0.5052, 0.9935, 0.0867], ["In", 0.7531, 0.2486, 0.0878], ["In", 0.4991, 0.5019, 0.0888], ["In", 0.7463, 0.7528, 0.0867], ["As", 0.1396, 0.3736, 0.0399], ["As", 0.3782, 0.1144, 0.0423], ["As", 0.1285, 0.8847, 0.0461], ["As", 0.3935, 0.6506, 0.0493], ["As", 0.6179, 0.3678, 0.0455], ["As", 0.8819, 0.1293, 0.0446], ["As", 0.6266, 0.8746, 0.0386], ["As", 0.8666, 0.6164, 0.0443], ["In", 0.0156, 0.2388, 0.9988], ["In", 0.2725, 0.9732, 0.9968], ["In", 0.9844, 0.765, 0.0108], ["In", 0.2867, 0.5125, 0.0103], ["In", 0.5075, 0.2354, 0.0004], ["In", 0.7483, 0.019, 0.0002], ["In", 0.5133, 0.7426, 0.9908], ["In", 0.7207, 0.5052, 0.0025], ["Sr", 0.6467, 0.1419, 0.8187], ["O", 0.0658, 0.7305, 0.9589], ["O", 0.1892, 0.5822, 0.712], ["O", 0.1419, 0.6292, 0.5526], ["O", 0.8803, 0.3065, 0.9712], ["B", 0.6344, 0.6119, 0.8016], ["O", 0.9536, 0.5299, 0.4942], ["O", 0.2675, 0.1677, 0.5317], ["O", 0.4152, 0.4541, 0.9751], ["B", 0.1721, 0.6896, 0.8556], ["Sr", 0.6723, 0.3877, 0.8848], ["Sr", 0.6406, 0.0338, 0.5204], ["O", 0.6447, 0.185, 0.5832], ["B", 0.6399, 0.1229, 0.7367], ["O", 0.2277, 0.4183, 0.5633], ["O", 0.1919, 0.6307, 0.6194], ["B", 0.5448, 0.3509, 0.6901], ["O", 0.232, 0.9116, 0.5785], ["O", 0.0482, 0.1376, 0.9518], ["O", 0.4044, 0.8928, 0.9599], ["O", 0.3355, 0.1233, 0.6414], ["O", 0.7797, 0.2674, 0.6568], ["O", 0.3008, 0.7754, 0.4921], ["Sr", 0.0242, 0.739, 0.51], ["O", 0.406, 0.7, 0.9444], ["Sr", 0.8865, 0.1634, 0.9082], ["Sr", 0.7443, 0.8944, 0.8786], ["B", 0.7904, 0.3138, 0.5293], ["B", 0.0879, 0.1105, 0.7224], ["B", 0.7513, 0.1616, 0.5764], ["O", 0.7918, 0.2886, 0.8282], ["B", 0.6161, 0.1821, 0.9391], ["O", 0.9912, 0.4458, 0.9421], ["O", 0.6855, 0.1391, 0.6977], ["O", 0.0901, 0.2462, 0.5359], ["B", 0.7098, 0.0253, 0.6787], ["O", 0.2635, 0.7212, 0.7539], ["O", 0.2193, 0.7996, 0.8478], ["O", 0.2134, 0.3112, 0.4875], ["B", 0.3317, 0.4404, 0.5731], ["B", 0.5161, 0.8571, 0.582], ["O", 0.2385, 0.0938, 0.9575], ["B", 0.4789, 0.985, 0.8619], ["O", 0.0644, 0.6912, 0.8643], ["O", 0.4124, 0.7789, 0.8617], ["O", 0.2024, 0.594, 0.9667], ["Sr", 0.8742, 0.9667, 0.7445], ["O", 0.1322, 0.0872, 0.6878], ["Sr", 0.9831, 0.7273, 0.7991], ["O", 0.8141, 0.9964, 0.676], ["Sr", 0.2977, 0.4975, 0.9109], ["Sr", 0.5096, 0.0768, 0.6197], ["O", 0.8299, 0.9793, 0.5122], ["B", 0.8897, 0.4062, 0.9544], ["O", 0.4431, 0.5319, 0.4871], ["Sr", 0.0408, 0.4448, 0.7368], ["B", 0.1202, 0.6155, 0.5905], ["B", 0.1286, 0.9518, 0.5721], ["O", 0.0793, 0.9245, 0.5378], ["O", 0.4403, 0.8715, 0.6116], ["O", 0.2428, 0.606, 0.8558], ["O", 0.8097, 0.3904, 0.5573], ["O", 0.915, 0.0008, 0.8699], ["B", 0.3123, 0.8002, 0.8729], ["O", 0.7643, 0.7618, 0.7408], ["Sr", 0.352, 0.1615, 0.8985], ["O", 0.9325, 0.3473, 0.8883], ["Sr", 0.3926, 0.6549, 0.8042], ["O", 0.8323, 0.7171, 0.8464], ["B", 0.0199, 0.395, 0.9052], ["O", 0.0828, 0.0256, 0.5983], ["B", 0.3393, 0.7814, 0.7301], ["Sr", 0.6151, 0.8525, 0.7793], ["O", 0.5277, 0.318, 0.8384], ["O", 0.6005, 0.932, 0.579], ["O", 0.1304, 0.6314, 0.4577], ["O", 0.3867, 0.5243, 0.5504], ["O", 0.7361, 0.5709, 0.8132], ["O", 0.7295, 0.8354, 0.4836], ["O", 0.9812, 0.1269, 0.7283], ["Sr", 0.9688, 0.0895, 0.5412], ["O", 0.0259, 0.317, 0.6199], ["O", 0.6205, 0.9751, 0.6663], ["O", 0.5804, 0.8439, 0.9361], ["O", 0.8198, 0.093, 0.5946], ["O", 0.6444, 0.6331, 0.4596], ["O", 0.8011, 0.476, 0.9516], ["B", 0.4928, 0.91, 0.9323], ["Sr", 0.3244, 0.5112, 0.6606], ["O", 0.1861, 0.2103, 0.8141], ["O", 0.6745, 0.5286, 0.6299], ["O", 0.471, 0.9661, 0.4869], ["B", 0.8778, 0.3387, 0.817], ["O", 0.627, 0.3997, 0.7091], ["Sr", 0.194, 0.0189, 0.8213], ["O", 0.5767, 0.5777, 0.978], ["O", 0.871, 0.8751, 0.9908], ["O", 0.9577, 0.7851, 0.7309], ["O", 0.6831, 0.1889, 0.9088], ["O", 0.9129, 0.8693, 0.463], ["Sr", 0.6827, 0.5854, 0.7102], ["Sr", 0.1826, 0.4112, 0.8258], ["O", 0.007, 0.9284, 0.8154], ["Sr", 0.8516, 0.4356, 0.6284], ["O", 0.5798, 0.2699, 0.6623], ["O", 0.6641, 0.7198, 0.644], ["B", 0.613, 0.6199, 0.6392], ["B", 0.3347, 0.7902, 0.945], ["O", 0.1226, 0.4091, 0.8933], ["B", 0.5017, 0.5071, 0.957], ["O", 0.8792, 0.8145, 0.925], ["B", 0.7676, 0.6273, 0.8471], ["O", 0.7995, 0.9856, 0.9433], ["Sr", 0.2396, 0.9593, 0.6463], ["O", 0.59, 0.6937, 0.8238], ["O", 0.1821, 0.3557, 0.6596], ["B", 0.9124, 0.9702, 0.8318], ["Sr", 0.0384, 0.6632, 0.6714], ["Sr", 0.5558, 0.6773, 0.894], ["O", 0.0119, 0.4511, 0.6691], ["O", 0.9578, 0.3878, 0.8021], ["O", 0.4756, 0.9865, 0.9044], ["Sr", 0.5073, 0.7721, 0.4895], ["O", 0.386, 0.3932, 0.6024], ["O", 0.1298, 0.5954, 0.7768], ["Sr", 0.2189, 0.2324, 0.5979], ["B", 0.8526, 0.8886, 0.9519], ["Sr", 0.2881, 0.225, 0.6963], ["O", 0.1497, 0.0663, 0.8981], ["O", 0.8119, 0.9707, 0.8139], ["O", 0.777, 0.3419, 0.4917], ["O", 0.5756, 0.9621, 0.8446], ["Sr", 0.9204, 0.6241, 0.9095], ["B", 0.1751, 0.2197, 0.7759], ["O", 0.2486, 0.785, 0.9747], ["O", 0.5077, 0.6085, 0.6542], ["B", 0.1917, 0.632, 0.7465], ["O", 0.5809, 0.5729, 0.7708], ["Sr", 0.5194, 0.383, 0.7678], ["O", 0.6722, 0.0278, 0.7525], ["O", 0.9324, 0.7572, 0.6199], ["O", 0.6287, 0.1345, 0.4613], ["O", 0.0067, 0.5873, 0.5997], ["O", 0.3944, 0.451, 0.8173], ["Sr", 0.3153, 0.7351, 0.5701], ["B", 0.0754, 0.3761, 0.6494], ["B", 0.1713, 0.7003, 0.9666], ["O", 0.4429, 0.79, 0.7457], ["B", 0.144, 0.0986, 0.935], ["O", 0.7907, 0.2031, 0.5396], ["Sr", 0.7675, 0.8724, 0.6151], ["O", 0.124, 0.0838, 0.463], ["Sr", 0.2435, 0.513, 0.4987], ["B", 0.9321, 0.6831, 0.5916], ["O", 0.7351, 0.5829, 0.8812], ["Sr", 0.7618, 0.5554, 0.5153], ["O", 0.3101, 0.8214, 0.6958], ["B", 0.8243, 0.898, 0.4869], ["O", 0.6409, 0.1368, 0.9756], ["O", 0.8782, 0.6137, 0.7159], ["Sr", 0.5044, 0.8083, 0.6726], ["O", 0.2776, 0.8192, 0.9102], ["Sr", 0.9504, 0.1328, 0.6502], ["Sr", 0.2716, 0.9822, 0.5067], ["O", 0.4367, 0.365, 0.6978], ["Sr", 0.0236, 0.4255, 0.549], ["O", 0.5817, 0.1992, 0.7544], ["O", 0.3528, 0.3414, 0.8709], ["Sr", 0.062, 0.878, 0.8961], ["O", 0.1658, 0.1194, 0.7543], ["O", 0.5771, 0.4862, 0.5357], ["O", 0.518, 0.495, 0.9192], ["O", 0.5125, 0.2324, 0.9405], ["B", 0.6871, 0.2362, 0.6716], ["B", 0.4259, 0.3692, 0.8428], ["O", 0.3884, 0.0292, 0.8464], ["B", 0.1909, 0.2388, 0.5184], ["Sr", 0.5851, 0.3818, 0.5951], ["B", 0.8646, 0.7212, 0.7282], ["B", 0.4773, 0.5116, 0.5243], ["O", 0.1819, 0.3156, 0.7564], ["O", 0.5041, 0.7741, 0.5561], ["O", 0.8764, 0.6819, 0.5586]]}, "structure_after_r2scan": {"lattice_angstrom": [[12.219, 0.0, 0.0], [0.0, 12.219, 0.0], [0.0, 0.0, 34.995]], "sites_fractional": [["In", 0.9979, 0.9936, 0.4353], ["In", 0.1966, 0.2154, 0.4368], ["In", 0.9977, 0.5221, 0.4383], ["In", 0.2367, 0.7375, 0.4361], ["In", 0.5048, 0.0305, 0.4359], ["In", 0.7353, 0.2368, 0.4443], ["In", 0.5316, 0.5227, 0.4354], ["In", 0.7399, 0.7483, 0.4319], ["As", 0.1109, 0.3768, 0.395], ["As", 0.3627, 0.1359, 0.3943], ["As", 0.1279, 0.8729, 0.3914], ["As", 0.379, 0.6241, 0.3935], ["As", 0.6301, 0.3709, 0.3957], ["As", 0.8708, 0.1285, 0.3963], ["As", 0.6146, 0.8826, 0.3922], ["As", 0.871, 0.6283, 0.3905], ["In", 0.9955, 0.2488, 0.35], ["In", 0.2521, 0.0004, 0.3497], ["In", 0.0017, 0.7511, 0.3489], ["In", 0.2483, 0.4964, 0.3513], ["In", 0.4985, 0.2523, 0.3507], ["In", 0.75, 0.0009, 0.3505], ["In", 0.4983, 0.7504, 0.3489], ["In", 0.7482, 0.497, 0.3495], ["As", 0.125, 0.125, 0.3055], ["As", 0.375, 0.375, 0.3055], ["As", 0.125, 0.625, 0.3055], ["As", 0.375, 0.875, 0.3055], ["As", 0.625, 0.125, 0.3055], ["As", 0.875, 0.375, 0.3055], ["As", 0.625, 0.625, 0.3055], ["As", 0.875, 0.875, 0.3055], ["In", 0.0, 0.0, 0.2619], ["In", 0.25, 0.25, 0.2619], ["In", 0.0, 0.5, 0.2619], ["In", 0.25, 0.75, 0.2619], ["In", 0.5, 0.0, 0.2619], ["In", 0.75, 0.25, 0.2619], ["In", 0.5, 0.5, 0.2619], ["In", 0.75, 0.75, 0.2619], ["As", 0.125, 0.375, 0.2182], ["As", 0.375, 0.125, 0.2182], ["As", 0.125, 0.875, 0.2182], ["As", 0.375, 0.625, 0.2182], ["As", 0.625, 0.375, 0.2182], ["As", 0.875, 0.125, 0.2182], ["As", 0.625, 0.875, 0.2182], ["As", 0.875, 0.625, 0.2182], ["In", 0.0, 0.25, 0.1746], ["In", 0.25, 0.0, 0.1746], ["In", 0.0, 0.75, 0.1746], ["In", 0.25, 0.5, 0.1746], ["In", 0.5, 0.25, 0.1746], ["In", 0.75, 0.0, 0.1746], ["In", 0.5, 0.75, 0.1746], ["In", 0.75, 0.5, 0.1746], ["As", 0.125, 0.125, 0.1309], ["As", 0.375, 0.375, 0.1309], ["As", 0.125, 0.625, 0.1309], ["As", 0.375, 0.875, 0.1309], ["As", 0.625, 0.125, 0.1309], ["As", 0.875, 0.375, 0.1309], ["As", 0.625, 0.625, 0.1309], ["As", 0.875, 0.875, 0.1309], ["In", 0.9992, 0.0018, 0.0879], ["In", 0.2511, 0.2463, 0.0859], ["In", 0.0043, 0.4931, 0.0852], ["In", 0.2483, 0.7534, 0.0885], ["In", 0.504, 0.9944, 0.0859], ["In", 0.7532, 0.2484, 0.0872], ["In", 0.4996, 0.5015, 0.0882], ["In", 0.7467, 0.7525, 0.086], ["As", 0.1363, 0.3714, 0.0373], ["As", 0.3753, 0.115, 0.0412], ["As", 0.1298, 0.8828, 0.0443], ["As", 0.3954, 0.6504, 0.0478], ["As", 0.6159, 0.3649, 0.0444], ["As", 0.88, 0.1271, 0.0432], ["As", 0.6245, 0.8726, 0.0376], ["As", 0.8656, 0.6156, 0.0428], ["In", 0.0125, 0.2315, 0.9957], ["In", 0.2736, 0.9729, 0.9947], ["In", 0.9832, 0.7645, 0.0088], ["In", 0.2865, 0.511, 0.0093], ["In", 0.5003, 0.2387, 0.9981], ["In", 0.7444, 0.0179, 0.9988], ["In", 0.5131, 0.7412, 0.9882], ["In", 0.7189, 0.5031, 0.0017], ["Sr", 0.6669, 0.1357, 0.8163], ["O", 0.0638, 0.7257, 0.9573], ["O", 0.1796, 0.5661, 0.7116], ["O", 0.1325, 0.6213, 0.5521], ["O", 0.8799, 0.2993, 0.9658], ["B", 0.6298, 0.6074, 0.7995], ["O", 0.9449, 0.5261, 0.493], ["O", 0.2561, 0.1623, 0.5295], ["O", 0.4168, 0.4471, 0.9754], ["B", 0.1691, 0.6788, 0.8562], ["Sr", 0.6613, 0.3761, 0.8825], ["Sr", 0.6467, 0.0162, 0.5175], ["O", 0.6321, 0.1772, 0.5842], ["B", 0.6363, 0.1123, 0.7353], ["O", 0.2141, 0.4086, 0.5603], ["O", 0.1807, 0.6182, 0.619], ["B", 0.5373, 0.3443, 0.6883], ["O", 0.2149, 0.8924, 0.577], ["O", 0.044, 0.1339, 0.9478], ["O", 0.4041, 0.89, 0.9583], ["O", 0.3237, 0.1106, 0.6392], ["O", 0.771, 0.2481, 0.6557], ["O", 0.2911, 0.7703, 0.49], ["Sr", 0.0146, 0.7297, 0.5098], ["O", 0.4042, 0.6956, 0.9428], ["Sr", 0.8767, 0.154, 0.9046], ["Sr", 0.7402, 0.8882, 0.8767], ["B", 0.7811, 0.3049, 0.5296], ["B", 0.0746, 0.0995, 0.7201], ["B", 0.7363, 0.1498, 0.5761], ["O", 0.8034, 0.2719, 0.8367], ["B", 0.6099, 0.1759, 0.938], ["O", 0.9856, 0.4368, 0.934], ["O", 0.6699, 0.1219, 0.6948], ["O", 0.0764, 0.2373, 0.5329], ["B", 0.6951, 0.0075, 0.6782], ["O", 0.2511, 0.706, 0.7535], ["O", 0.2153, 0.7883, 0.8471], ["O", 0.2013, 0.3071, 0.4859], ["B", 0.3186, 0.4247, 0.5708], ["B", 0.5088, 0.845, 0.5792], ["O", 0.2348, 0.0931, 0.9556], ["B", 0.4771, 0.9788, 0.8591], ["O", 0.0615, 0.6806, 0.865], ["O", 0.4094, 0.7703, 0.8592], ["O", 0.2, 0.5884, 0.9652], ["Sr", 0.8673, 0.9526, 0.744], ["O", 0.1201, 0.0783, 0.6854], ["Sr", 0.9821, 0.7156, 0.7993], ["O", 0.7997, 0.9793, 0.6753], ["Sr", 0.2948, 0.4838, 0.91], ["Sr", 0.4986, 0.0614, 0.618], ["O", 0.8439, 0.0055, 0.4911], ["B", 0.8875, 0.4012, 0.9509], ["O", 0.4351, 0.5285, 0.4852], ["Sr", 0.0117, 0.4283, 0.7409], ["B", 0.1092, 0.6054, 0.5898], ["B", 0.1136, 0.9382, 0.5707], ["O", 0.0632, 0.9167, 0.5359], ["O", 0.4324, 0.8609, 0.6085], ["O", 0.2398, 0.5953, 0.8562], ["O", 0.801, 0.3817, 0.5573], ["O", 0.9161, 0.9893, 0.8693], ["B", 0.3104, 0.7928, 0.8713], ["O", 0.7639, 0.7547, 0.7413], ["Sr", 0.3478, 0.1539, 0.8945], ["O", 0.9304, 0.3449, 0.8789], ["Sr", 0.386, 0.6436, 0.8028], ["O", 0.8284, 0.7084, 0.8458], ["B", 0.0215, 0.3876, 0.8992], ["O", 0.0709, 0.014, 0.5968], ["B", 0.3227, 0.7689, 0.7292], ["Sr", 0.5995, 0.8457, 0.7772], ["O", 0.5263, 0.3143, 0.8357], ["O", 0.5954, 0.9173, 0.5764], ["O", 0.1226, 0.6269, 0.4554], ["O", 0.3784, 0.5063, 0.5482], ["O", 0.733, 0.5682, 0.8097], ["O", 0.7326, 0.8438, 0.4836], ["O", 0.9671, 0.1142, 0.7251], ["Sr", 0.9568, 0.0836, 0.5415], ["O", 0.0108, 0.3041, 0.6188], ["O", 0.6066, 0.9551, 0.6656], ["O", 0.5782, 0.8386, 0.9338], ["O", 0.8031, 0.0736, 0.5915], ["O", 0.6416, 0.6318, 0.4594], ["O", 0.8028, 0.4749, 0.9514], ["B", 0.4909, 0.9061, 0.9301], ["Sr", 0.3081, 0.4953, 0.6592], ["O", 0.19, 0.1973, 0.811], ["O", 0.6597, 0.5155, 0.6276], ["O", 0.4652, 0.9585, 0.4863], ["B", 0.8989, 0.3308, 0.8372], ["O", 0.6184, 0.399, 0.7057], ["Sr", 0.1915, 0.006, 0.8178], ["O", 0.5763, 0.5743, 0.9756], ["O", 0.8717, 0.8776, 0.9895], ["O", 0.9575, 0.7741, 0.7304], ["O", 0.6767, 0.1794, 0.9076], ["O", 0.9095, 0.8517, 0.4562], ["Sr", 0.6824, 0.5826, 0.7099], ["Sr", 0.1792, 0.3999, 0.8218], ["O", 0.0027, 0.9174, 0.8134], ["Sr", 0.8374, 0.4197, 0.6292], ["O", 0.5721, 0.2611, 0.6613], ["O", 0.6465, 0.6985, 0.6502], ["B", 0.594, 0.6026, 0.6379], ["B", 0.3326, 0.7852, 0.9433], ["O", 0.125, 0.3886, 0.8897], ["B", 0.5005, 0.502, 0.9559], ["O", 0.8733, 0.8102, 0.9246], ["B", 0.7632, 0.6184, 0.8448], ["O", 0.7941, 0.9827, 0.9416], ["Sr", 0.2231, 0.9484, 0.6453], ["O", 0.5855, 0.6881, 0.8222], ["O", 0.1702, 0.3413, 0.6567], ["B", 0.9118, 0.9627, 0.8309], ["Sr", 0.0314, 0.646, 0.672], ["Sr", 0.5522, 0.6694, 0.8923], ["O", 0.9983, 0.432, 0.6705], ["O", 0.9626, 0.3759, 0.8107], ["O", 0.4742, 0.9811, 0.9019], ["Sr", 0.4931, 0.7634, 0.4878], ["O", 0.3689, 0.3742, 0.6], ["O", 0.1205, 0.5773, 0.7766], ["Sr", 0.2056, 0.2208, 0.5967], ["B", 0.8487, 0.8868, 0.9508], ["Sr", 0.2764, 0.2145, 0.6946], ["O", 0.1491, 0.0575, 0.896], ["O", 0.8107, 0.9718, 0.8134], ["O", 0.7734, 0.3341, 0.4918], ["O", 0.5742, 0.9579, 0.8418], ["Sr", 0.9108, 0.6217, 0.9085], ["B", 0.1653, 0.2072, 0.7736], ["O", 0.2463, 0.7802, 0.9726], ["O", 0.4819, 0.5956, 0.6433], ["B", 0.1813, 0.6143, 0.7462], ["O", 0.5738, 0.5687, 0.769], ["Sr", 0.519, 0.3753, 0.7658], ["O", 0.6663, 0.016, 0.7507], ["O", 0.9137, 0.7378, 0.6222], ["O", 0.6201, 0.1295, 0.4606], ["O", 0.9964, 0.576, 0.5986], ["O", 0.389, 0.4412, 0.8134], ["Sr", 0.3102, 0.7196, 0.573], ["B", 0.0614, 0.3601, 0.6491], ["B", 0.1695, 0.6952, 0.9653], ["O", 0.4274, 0.7814, 0.7438], ["B", 0.1413, 0.0937, 0.9324], ["O", 0.776, 0.1944, 0.5396], ["Sr", 0.7489, 0.8504, 0.6185], ["O", 0.1271, 0.0755, 0.46], ["Sr", 0.2334, 0.5088, 0.4977], ["B", 0.9189, 0.6694, 0.5923], ["O", 0.7293, 0.5703, 0.8781], ["Sr", 0.7529, 0.5469, 0.5162], ["O", 0.2901, 0.8083, 0.695], ["B", 0.8282, 0.9029, 0.4783], ["O", 0.6343, 0.1352, 0.975], ["O", 0.8759, 0.6015, 0.719], ["Sr", 0.4821, 0.792, 0.6702], ["O", 0.278, 0.8162, 0.9084], ["Sr", 0.9364, 0.1161, 0.6493], ["Sr", 0.2641, 0.9727, 0.5078], ["O", 0.4289, 0.3551, 0.6963], ["Sr", 0.0115, 0.4154, 0.5485], ["O", 0.5898, 0.1946, 0.7537], ["O", 0.3518, 0.3353, 0.8685], ["Sr", 0.0616, 0.87, 0.8959], ["O", 0.151, 0.107, 0.7522], ["O", 0.5684, 0.4693, 0.532], ["O", 0.5125, 0.4884, 0.9181], ["O", 0.5069, 0.2278, 0.9383], ["B", 0.6764, 0.2204, 0.6697], ["B", 0.4234, 0.3628, 0.8399], ["O", 0.3841, 0.0175, 0.8437], ["B", 0.1788, 0.2327, 0.5165], ["Sr", 0.566, 0.3716, 0.5934], ["B", 0.8637, 0.7113, 0.7296], ["B", 0.4686, 0.4989, 0.5219], ["O", 0.1633, 0.3028, 0.7539], ["O", 0.495, 0.7612, 0.5537], ["O", 0.8661, 0.674, 0.5585]]}, "definitions": "The barrier for holes is the channel's valence edge less the insulator's, and that for electrons is the insulator's conduction edge less the channel's. By our own rule, the glass's valence edge passes over one filled level for every 20 anions, which in oxides usually puts it 0.2 to 0.7 eV under the highest, and with nitrogen can put it further. Its conduction edge passes over up to as many empty levels that are spread over fewer than ten atoms.", "run_times": ["r²SCAN and HSE06 on the channel's crystal in our DFT code (8 atoms): 52 s on 16 vCPUs (AMD EPYC).", "melt, quench and vibrations of the glass with PET-MAD, 6 runs (117 atoms): 2,378 to 2,568 s each on 4 vCPUs (AMD EPYC).", "r²SCAN relaxation of the glass in our DFT code, 6 runs (117 atoms): 240 to 799 s each on 16 vCPUs (AMD EPYC, Intel Xeon).", "levels of the glass in our DFT code, once with HSE06 and twice with dielectric-dependent PBE0, 6 runs (117 atoms): 255 to 711 s each on 16 vCPUs (AMD EPYC, Intel Xeon).", "melt and quench of the insulator on the channel with PET-MAD, 10 runs (271 atoms): 729 to 1,954 s each on 16 vCPUs (AMD EPYC, Intel Xeon).", "r²SCAN relaxation of the stack in our DFT code, 10 runs (271 atoms): 313 to 844 s each on 16 vCPUs (AMD EPYC, Intel Xeon)."]}